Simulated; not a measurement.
{"formula": "GeNb2O6", "space_group": "R3", "property": "spontaneous polarisation and its reversal", "method": {"name": "r²SCAN, by the Berry phase along a path from a relaxed non-polar structure, at 0 K", "program": "The DFT code, with our own scripts for that structure, the path, the branch and the barrier", "known_error": "In our tests on 22 ferroelectric phases, the polarisation at 0 K was typically 28% from the one measured at finite temperature and usually too high, by half or more in all five with barriers under 5 meV per atom. At worst it was 6.6 times the measured one in SrBi₂Ta₂O₉ and 3.5 times in Sn₂P₂S₆, or 1.9 and 2.3 times other published values, which we took up only after seeing those misses. No measurement tests the barrier or the field."}, "notes": ["The polarisation is the change from the reference, a non-polar structure halfway to the reversed crystal, on the one branch that the Berry phase follows over 6 points of a path from there to the crystal, which are interpolated and not relaxed. It is the charge that this route carries, and one that moves other atoms, or turns whole molecules, can give another size or the opposite sign.", "The reference was relaxed with its symmetry held, and is given with its own axes, origin and order of sites.", "The shifts of the crystal's sites run from the reference to the crystal, and are measured from the mean of the O atoms.", "The reference is the top of the path. Another route could be easier.", "The ideal field comes from the path's steepest slope of the energy against the polarisation, with the whole crystal turning over at once. Real crystals switch at far lower fields, by moving the walls between domains, if they don't break down first.", "Of six far references that were found, DFT was given only the two that a learned potential, PET-OMat, chose after relaxing each itself. No value here is the potential's.", "References were sought only in the crystal's primitive cell. An antipolar order that needs a larger cell wasn't tried, and could lie far lower, even below the crystal.", "The remaining notes are on the crystal's structure and ground state.", "The gap in r²SCAN is typically 20 to 30% too narrow, by our tests."], "caution": "Some of these results are doubtful; see the notes after them.", "values": {"spontaneous_polarisation_μC_per_cm2": 14.3, "switching_barrier_upper_bound_meV_per_atom": 24.9, "polar_well_depth_upper_bound_meV_per_atom": 24.9, "ideal_switching_field_upper_bound_MV_per_cm": 32.7, "its_components_along_the_axes_μC_per_cm2": {"c": -14.3}, "quanta_between_branches_μC_per_cm2": {"c": 50.5}, "shifts_along_the_polarisation_Å": {"Ge1": 0.14, "Ge2": 0.69, "Ge3": 0.12, "Nb1": 0.01, "Nb2": 0.01, "O1": -0.02, "O2": 0.01, "O3": 0.01, "O4": -0.05, "O5": 0.11, "O6": -0.05}, "reference_band_gap_eV": 2.17, "reference_energy_above_the_crystal_meV_per_atom": 24.9, "reference_structure": {"space_group": "R-3", "cell": {"a": 10.385, "c": 11.522}, "sites": [["Ge", "3a", 0, 0, 0], ["Ge", "6c", 0, 0, 0.2833], ["Nb", "18f", 0.0024, 0.348, 0.5188], ["O", "18f", 0.0026, 0.7243, 0.9967], ["O", "18f", 0.0281, 0.5124, 0.1309], ["O", "18f", 0.0891, 0.9085, 0.8135]]}}, "structure": {"cell": {"a": 10.488, "c": 11.602}, "sites": [["Ge", "3a", 0, 0, 0], ["Ge", "3a", 0, 0, 0.2357], ["Ge", "3a", 0, 0, 0.5684], ["Nb", "9b", 0.0031, 0.657, 0.8131], ["Nb", "9b", 0.017, 0.3392, 0.1092], ["O", "9b", 0.0214, 0.5107, 0.428], ["O", "9b", 0.0514, 0.6772, 0.9641], ["O", "9b", 0.0508, 0.3797, 0.9576], ["O", "9b", 0.0836, 0.1675, 0.113], ["O", "9b", 0.1814, 0.3651, 0.4883], ["O", "9b", 0.194, 0.0979, 0.4863]], "relaxed_in": "r²SCAN", "starting_structure": "a guess, made by putting other elements into another crystal's structure, and relaxing or resizing it with learned potentials"}, "ground_state": {"method": "r²SCAN", "program": "dft", "energy_above_hull_meV_per_atom": 72, "magnetic_order": "none"}, "notes_on_the_results": {"notes": ["The path has a gap at every point that was calculated.", "Another reference, in space group R-3m, lies 32.2 meV per atom above the crystal. Its unrelaxed path's barrier is 32.2 meV per atom. It gives the same polarisation.", "The search went on to far references, which take a large shear, or a shift of over 1.2 Å for some atom or 0.56 Å as a root mean square. Their paths' values are printed only for comparison, since a real crystal may well not switch by so long a route.", "A far one, in space group P-1, lies 64.7 meV per atom above the crystal. Its unrelaxed path's barrier is 558 meV per atom, and it carries 64.8 μC/cm².", "A far one, in space group P-1, lies 116 meV per atom above the crystal. Its unrelaxed path's barrier is 571 meV per atom, and it carries 53.0 μC/cm².", "The remaining notes are on the crystal's structure and ground state.", "Another structure of this formula, one built by analogy with a form of SnNb₂O₆, in space group Cc, lies 55 meV per atom below the crystal."]}, "run_times": {"this_property": ["r²SCAN relaxation, 8 runs (27 atoms): from 14 s (128 k-points, 2 steps) to 1.9 min (36 k-points, 16 steps) on 16 vCPUs (Intel Xeon), summing to 5.4 min.", "r²SCAN single point with band energies, 9 runs (27 atoms): from 9 s (32 k-points, bands at 28 k-points) to 49 s (75 k-points, bands at 238 k-points) on 16 vCPUs (Intel Xeon), summing to 3.2 min.", "r²SCAN single point with Berry-phase polarisation, 11 runs (27 atoms, 4×4×4 k-mesh): 28 to 53 s each on 4 vCPUs (Intel Xeon), summing to 8.4 min.", "r²SCAN single point with Berry-phase polarisation, 20 runs (27 atoms, 4×4×4 k-mesh): 11 to 39 s each on 16 vCPUs, summing to 8.9 min.", "The learned potential PET-OMat, screening of polarisation-switching paths (27 atoms, 6 paths): 37 s on 4 vCPUs (Intel Xeon).", "r²SCAN single point, 2 runs (27 atoms, 120 k-points): 31 to 40 s each on 16 vCPUs (Intel Xeon).", "Together these used 5.6 vCPU-hours."]}}